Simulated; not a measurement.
{"formula": "CdV2O6", "space_group": "C2/m", "property": "point defect", "of": {"defect": "Cl on O's site", "site": ["O", "4i", 0.3338, 0, 0.8706]}, "method": {"name": "r²SCAN supercell at one k-point, searched from several starting structures in PBEsol, relaxed in VASP, given its energies by single points in our DFT code, corrected for its size, and set against HSE06's band edges", "program": "VASP 6.6.1 for the supercells' structures, with our DFT code for their energies, our DFT code for the band edges and the permittivity, and pydefect 0.10.1 for the correction", "known_error": "Twenty donors' levels were 0.15 eV from measured ones on average, but the seven deeper than 0.1 eV were 0.4 off and the worst 1.4; formation energies were 0.5 eV off for Schottky and Frenkel pairs, nearly all in halides, and a like calculation of neutral oxygen vacancies was 0.8 eV off. All those tests but the oxygen vacancies' had VASP's energies for the supercells, and not our DFT code's. The cells weren't relaxed again in our DFT code, which would usually change the energies only slightly. A capture's relaxation and emission peak are more sensitive to that."}, "notes": ["Only the nearest neighbours are listed, so longer bonds may be left out. In such a compound of V, HSE06's gap may be too wide as well as too narrow, and the levels' depths err with it. The edges' error also passes into the formation energies of charged states, and of those with a shallow or localised carrier.", "The remaining notes are on the crystal's structure and ground state.", "In our tests on thirteen oxides of pentavalent V, the gap in r²SCAN was from 13% narrower than the measured one to 30% wider, and more often wider."], "caution": "Some of these results are doubtful; see the notes after them.", "values": {"host_band_gap_eV": 3.69, "stable_charges": [1, 0], "further_charges_may_be_stable": true, "transition_levels": [{"charges": "+1/0", "above_valence_band_eV": 2.43, "below_conduction_band_eV": 1.26}], "formation_energy_with_fermi_level_at_valence_band_top_eV": {"+1": -1.55, "0": 0.87}, "formation_energy_with_fermi_level_in_mid_gap_eV": 0.29, "growth_for_these_energies": {"favours_the_defect": "most", "chemical_potentials_from_elements_at_0_K_eV": {"Cl": -1.32, "O": -1.69}, "in_equilibrium_with": ["solid Cd₂V₂O₇ from the Materials Project", "solid CdCl₂ from the Materials Project", "solid V₆O₁₃ from the Materials Project"]}, "unpaired_electrons": {"+1": 0, "0": 1}, "capture_of_a_carrier": {"charge_before": 0, "captures": "hole", "zero_phonon_line_eV": 2.43, "relaxation_energy_eV": 0.42, "mean_phonon_energy_meV": 90, "huang_rhys_factor": null, "classical_barrier_to_nonradiative_capture_eV": null, "emission_peak_if_radiative_eV": 2.01, "emission_width_at_300_K_eV": 0.47}}, "structure": {"cell": {"a": 9.403, "b": 3.538, "c": 6.979, "beta": 112.48}, "sites": [["Cd", "2a", 0, 0, 0], ["V", "4i", 0.1863, 0, 0.6398], ["O", "4i", 0.0298, 0, 0.6976], ["O", "4i", 0.3051, 0, 0.4361], ["O", "4i", 0.3338, 0, 0.8706]], "relaxed_in": "r²SCAN", "starting_structure": "a measured one from the Crystallography Open Database"}, "ground_state": {"method": "r²SCAN", "program": "our DFT code", "energy_above_hull_meV_per_atom": 0, "magnetic_order": "none"}, "notes_on_the_results": {"notes": ["Charges from +1 to −1 were calculated, in a supercell of 72 atoms whose images lie 9.9 Å apart. There, at one mean-value k-point, away from Γ, VASP relaxed eleven defect structures with PBEsol, and then, with r²SCAN, the best at each charge that the defect held. A relaxation stops, often at its first step in the second functional, once it is predicted to gain under 4 meV more in the first or 8 meV in the second, and that gain is counted. One that runs out of steps may have up to 50 meV left. The size correction (after Kumagai and Oba) uses a static permittivity of 9 to 27 by axis. Of three sites it is on the one that is lowest at a charge of +1, by 0.83 and 1.93 eV in PBEsol. Its other charges were started only there, and on another site its levels may differ.", "Aligned by the mean electrostatic potential, HSE06's valence-band top lies 0.65 eV below r²SCAN's, and its conduction-band bottom 0.52 eV above r²SCAN's, whose gap is 2.52 eV with the supercell's settings. Unless it is said below, a deep level stays put while those edges move, so its depth changes by that edge's shift.", "The formation energies and levels are from single points in our DFT code with r²SCAN, at the same k-point, on the structures that VASP relaxed: the perfect cell's and the defect's at charges of +1 and 0, and also as the trapped electron distorts it. The elements' energies are our DFT code's too, as the chemical potentials are. The structures, the spins, the orbitals that decide which states count and the relaxation that follows a capture are VASP's. So are r²SCAN's own gap and band edges above.", "At a charge of +1, it has 1 V at 2.45 Å, 2 Cd at 2.51 Å and 3 O at 2.76 to 2.93 Å, where O had 1 V at 1.68 Å, 2 Cd at 2.30 Å and 3 O at 2.64 to 2.70 Å, and lies 0.4 Å off the site. At a charge of 0, with one unpaired electron and 72% of the atoms' spin on two V, it has 1 V at 2.47 Å, 2 Cd at 2.49 to 2.52 Å and 3 O at 2.78 to 2.95 Å, where O had 1 V at 1.68 Å, 2 Cd at 2.30 Å and 3 O at 2.64 to 2.70 Å, and lies 0.4 Å off the site.", "At a charge of 0 the defect can capture a hole from the valence-band top, which frees 2.43 eV. The atoms then move, by 0.8 amu^½ Å in mass-weighted distance, and give 0.42 eV to phonons, so the emission peaks at 2.01 eV. Of that relaxation, 0.20 eV is the correction for the cell's size, mostly for the ions' polarisation beyond it. The motion and its forces are only those within the cell. By the forces that set off that motion, the phonons' mean energy is 90 meV. That makes the band 0.45 eV wide at half its height in the cold, and 0.47 eV at 300 K. The classical barrier to capture and the Huang–Rhys factor are too sensitive to the small forces that were left on the initial structure to be given. Any error in HSE06's gap passes into these energies. Stiff modes rule the phonons' mean energy, so a Huang–Rhys factor made from it would be a lower bound. In our tests in GaN, this method's emission peaks were 0.15 to 0.9 eV too low.", "At a charge of −1 the extra electrons spread widely from each of the search's usual starting structures that settled in PBEsol, whose conduction band lies too low. So three distorted starting structures were relaxed again at a k-point where that band lies 0.07 eV higher. None gave a settled structure with those electrons localised in the gap. A DX centre isn't ruled out.", "Cl₂ and O₂ are taken as no richer than at 1000 K and 1 bar, and all else is at 0 K. With the Fermi level less than 1.55 eV above the valence-band top its energy is below zero, so it would form until it had pushed the Fermi level back. The supercell's shape and volume were held, and the strain around this Cl reaches its images, so the formation energies may be too high or too low.", "Another form of this crystal is 1 meV per atom lower, so this one may be unstable to a distortion that this supercell can't hold."]}, "run_times": {"this_property": ["Our DFT code, r²SCAN single point (9 atoms, 100 k-points): 6 s on 4 vCPUs (Intel Xeon 6975P-C).", "Our DFT code, HSE06 single point with band energies (9 atoms, 100 k-points, bands at 6 k-points): 36 s on 16 vCPUs (AMD EPYC).", "Our DFT code, r²SCAN single point with band energies (9 atoms, 225 k-points, bands at 4 k-points): 15 s on 4 vCPUs (Intel Xeon Platinum 8259CL).", "Our DFT code, r²SCAN DFPT Γ-point phonons, permittivity and Born charges with their ground state (9 atoms, 144 k-points, further k-points of its own for the field's response): 14 s on 16 vCPUs (AMD EPYC).", "pydefect, finite-size charge corrections, 16 runs: 2 to 4 s each on 4 vCPUs (AMD EPYC), summing to 35 s.", "Our DFT code, r²SCAN single point, 4 runs (72 atoms, 1 k-point): from 28 s to 66 s (spin-polarised) on 4 vCPUs (Intel Xeon), summing to 2.7 min.", "Our DFT code, r²SCAN single point with band energies (9 atoms, 225 k-points, bands at 18 k-points): 13 s on 4 vCPUs (Intel Xeon).", "Its runs, timed or not, include those on the perfect crystal, and any on an element, but not those behind its hull of competing phases."]}}